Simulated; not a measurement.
{"formula": "BaMnF6", "space_group": "R-3", "property": "magnetic ground state among collinear orders", "method": {"name": "r²SCAN+U (U = 1.7 eV on Mn)", "program": "dft", "known_error": "On oxides and halides with a U in our tests, it told rightly whether a magnet has a net moment or is an antiferromagnet in 158 of 184, missed measured ordered moments by 0.3 μB on average, and gave an order to 10 of 11 that really have none. Its competing phases and elements may have used any of our builds. Put on one zero, their energies agreed within 0.13 meV per atom in nine of ten, but about one magnetic run in fifty ended in another state."}, "notes": ["The moments are spins alone, and a site's is that within a sphere whose radius is about 0.4 of its atom's shortest bond.", "In our tests on five chlorides and bromides, the gap in r²SCAN with a U was up to 1.5 eV too narrow. We have tested no fluoride, whose gap may be several eV too narrow."], "caution": "Some of these results are doubtful; see the notes after them.", "values": {"magnetic_order": "ferromagnetic", "kind_of_order_is_decided_in_this_method": false, "net_moment_μB_per_formula_unit": 3.0, "magnetisation_T": 0.3, "site_moments_μB": {"Mn": 2.49}, "list_of_orders": [{"order": "spins opposed in 2/3 of the Mn–Mn pairs at 5.28 Å and 1/3 at 5.75 Å", "energy_meV_per_magnetic_atom": -0.1}, {"order": "spins opposed in 2/3 of the Mn–Mn pairs at 5.28 Å and 2/3 at 5.75 Å", "energy_meV_per_magnetic_atom": 0.0}, {"order": "parallel spins", "energy_meV_per_magnetic_atom": 0}, {"order": "spins opposed in none of the Mn–Mn pairs at 5.28 Å and all at 5.75 Å", "energy_meV_per_magnetic_atom": 0.1}]}, "structure": {"cell": {"a": 5.276, "c": 14.622}, "sites": [["Ba", "3a", 0, 0, 0], ["Mn", "3b", 0, 0, 0.5], ["F", "18f", 0.0196, 0.4491, 0.0947]], "relaxed_in": "r²SCAN+U (U = 1.7 eV on Mn)", "starting_structure": "a calculated one from the Alexandria database"}, "ground_state": {"method": "r²SCAN+U", "program": "dft", "energy_above_hull_meV_per_atom": 50}, "notes_on_the_results": {"notes": ["By their coarse meshes of k-points, the list's energies can be several meV off.", "The lowest orders that were compared lie within 1 meV per magnetic atom of each other, so in this method the crystal would order only below about 10 K, if at all, unless other pairs of spins couple more strongly.", "The crystal lies 50 meV per atom above another structure of this formula, one built by analogy with a form of BaCrF₆, in space group R-3m.", "The magnetic order is undecided, since the lowest states are too close to rank with confidence. One of them has opposed spins and no net moment, and the values are for another.", "No state is clearly lower than this one, of those found from five collinear starts. The list's distances and energies, per Mn, are from rougher runs with fewer k-points, on the structure relaxed from parallel spins. With the full k-points, and relaxed only where that promised a gain, the best other state lies 0.1 meV per Mn lower. That is so slight that parallel spins are shown by convention. The gap depends on the order: in r²SCAN+U and on the same k-points, another state, with opposed spins and no net moment, has a gap that is 0.12 eV wider. The list leaves out the state without moments, which lies at +3578."]}}